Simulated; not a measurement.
{"material": "ZrO2 with N on 3.12% of the anion sites and compensating vacancies on 1.56% of the O sites, as a (001) film at -2% biaxial strain", "wanted": "its permittivity, stiffness and piezoelectric constants", "series": ["Fluorite oxides with 2 N on anion sites and 1 anion vacancy, in a cell of 32 formula units, as a (001) film at -2% strain: the host changes", "ZrO2 with 2 N on anion sites and 1 anion vacancy, in a cell of 32 formula units, as a (001) film: the strain changes"], "method": "Plane-wave PAW DFT in our DFT code, at 0 K, in a neutral periodic cell of 32 formula units, Zr32O61N2, with a smooth cutoff centred at 570 eV (510 in HSE06). Structures were searched with the learned potential PET-MAD, and relaxed on the forces of r²SCAN+rVV10. Vacancies and guest anions are on the lowest sites that a search of each stress-free phase found. The search for the tetragonal phase leans against forms in which Hf and Zr lose their eighth bond, so such a form can lie lower. The film is a bulk cell with no surfaces, whose plane is held at this strain from the same composition's stress-free polar phase (positive is tensile). It can stretch and shear out of that plane. The other phases are clamped to that plane, each in the lowest of the orientations that fit it best. One that wasn't found may last in an orientation that fits less well. Values in r²SCAN, PBEsol and LDA are each relaxed again in that functional, on its own lattice. Gaps are between the last filled and the first empty level on four k-points that include Γ, after a search for lower electronic states, and HSE06's are on the r²SCAN+rVV10 structures. Optical permittivities and Born charges are by perturbation theory, on k-points that our DFT code refines. The ions' harmonic response, the stiffness and the Berry phases are by finite differences on the k-point (¼, ¼, ¼).", "definitions": "Permittivities are relative and at fixed strain, stiffnesses are at fixed field, and piezoelectric constants are the proper ones. All are those of one domain, with no part from moving walls, hopping defects or a change of phase. Axes 1, 2 and 3 are x, y and z, which lie along or near each cell's a, b and c. In the polar phase a is the long axis, and c points along the polarisation as counted from the fluorite structure. The tetragonal phase has a cell like the fluorite's, and its fourfold axis is that of its largest shift, which is usually a. d33f is along the normal of the film, with the plane across it clamped. A mean is a third of the trace. Stiffnesses are the slopes of the stress in the strained state, and C13 is that of σ3. The effective polar frequency is that at which one vibration with all the Born charges' strength would give the ions' part of the permittivity. The shifts are means along axis 3, for a field or a strain along it, and linearity is tested only there. Coordinations are Hoppe's effective ones.", "known_errors": ["Mean errors of r²SCAN+rVV10 against measurements at room temperature, with marks that were set beforehand: monoclinic and polar fluorites' static permittivity, 17% on 4 values (mark 25%); bulk yttria-stabilised zirconia's static permittivity, 21% on 4 values (mark 20%) and 44% on 1 change with doping, which misses; doped tetragonal and cubic films' static permittivity, 41% on 6 values (mark 25%), which misses; yttria-stabilised zirconia's optical permittivity, 9% on 1 value (mark 10%).", "For HfO2 and its alloys alone, the sizes were off by these amounts: static permittivity −31 to +145% (8 values).", "For ZrO2 and its alloys alone, the sizes were off by these amounts: static permittivity −11 to +27% (6 values); optical permittivity +9% (1 value).", "Laboratories differ by up to about half on these permittivities. Stiffnesses, piezoelectric constants, strained films and uncompensated vacancies weren't checked against measurements.", "Against denser k-meshes, in one or two doped cells, the semilocal permittivities, stiffnesses and e33 moved by 0.2% at most, and the shears' e by under 2%, but the one k-point splits tetragonal HfO2's two equal principal values by up to 6%.", "In 16 polar cells VASP, along our DFT code's patterns of shifts, differed on average by 2.9% in the ions' part of ε33, 3.7% in e33 and 0.6% in C33.", "In 3 doped hafnias, the standard deviation between two or three quasi-random arrangements was 0 to 2% in the monoclinic phase's mean static permittivity, 1 to 5% in the polar one's, 18 to 39% in the tetragonal one's and 7 to 43% in e33.", "In 5 doped zirconias, the standard deviation between two or three quasi-random arrangements was 0 to 1% in the monoclinic phase's mean static permittivity, 1 to 10% in the polar one's, 2 to 7% in the tetragonal one's and 3 to 32% in e33."], "doubts": ["Some of these results are doubtful; see the notes after them."], "phases": {"polar orthorhombic (Pca2₁)": {"mean_static_permittivity": {"r²SCAN+rVV10": 23.5, "r²SCAN": 24.0, "PBEsol": 24.7, "LDA": 23.5}, "static_permittivity_normal_to_the_film": {"r²SCAN+rVV10": 26.7, "r²SCAN": 27.2, "PBEsol": 27.5, "LDA": 26.4}, "static_permittivity_11_22_33": {"r²SCAN+rVV10": [20.2, 23.6, 26.7], "r²SCAN": [20.6, 24.2, 27.2], "PBEsol": [21.3, 25.3, 27.5], "LDA": [20.1, 24.0, 26.4]}, "mean_optical_permittivity": {"r²SCAN+rVV10": 5.15, "r²SCAN": 5.13, "PBEsol": 5.62, "LDA": 5.6}, "e33_C_per_m2": {"r²SCAN+rVV10": -0.61, "r²SCAN": -0.4, "PBEsol": -0.55, "LDA": -0.81}, "e31_C_per_m2": {"r²SCAN+rVV10": -0.56, "r²SCAN": -0.69, "PBEsol": -0.5, "LDA": -0.25}, "e32_C_per_m2": {"r²SCAN+rVV10": -1.8, "r²SCAN": -1.72, "PBEsol": -1.68, "LDA": -1.71}, "e15_C_per_m2": {"r²SCAN+rVV10": 0.01, "r²SCAN": -0.02, "PBEsol": 0.01, "LDA": 0.06}, "e24_C_per_m2": {"r²SCAN+rVV10": 0.83, "r²SCAN": 0.83, "PBEsol": 0.87, "LDA": 0.9}, "d33f_pm_per_V": {"r²SCAN+rVV10": -1.46, "r²SCAN": -0.96, "PBEsol": -1.37, "LDA": -1.91}, "C11_C22_C33_GPa": {"r²SCAN+rVV10": [439, 393, 418], "r²SCAN": [428, 395, 419], "PBEsol": [424, 381, 406], "LDA": [449, 400, 425]}, "C23_C13_C12_GPa": {"r²SCAN+rVV10": [152, 138, 200], "r²SCAN": [152, 133, 192], "PBEsol": [150, 138, 195], "LDA": [159, 153, 214]}, "C44_C55_C66_GPa": {"r²SCAN+rVV10": [85, 94, 134], "r²SCAN": [84, 90, 130], "PBEsol": [79, 89, 127], "LDA": [82, 95, 134]}, "gap_eV": {"r²SCAN+rVV10": 3.74, "r²SCAN": 3.79, "PBEsol": 3.32, "LDA": 3.3, "HSE06": 4.73}, "lattice_constants_A": {"r²SCAN+rVV10": [5.161, 4.963, 5.172], "r²SCAN": [5.176, 4.973, 5.183], "PBEsol": [5.146, 4.953, 5.16], "LDA": [5.104, 4.92, 5.124]}, "what_explains_them_in_r²SCAN+rVV10": {"angles_deg": [90.0, 90.3, 90.0], "volume_per_cation_site_A3": 33.12, "density_g_per_cm3": 6.147, "by_element": {"Zr": {"coordination": 6.7, "bond_A": 2.131, "bader_charge_e": 2.67, "mean_born_charge_e": 5.34, "shift_against_O_pm_per_MV_per_cm": 0.89, "shift_against_O_pm_per_percent_of_strain": -0.7}, "O": {"coordination": 3.4, "bond_A": 2.129, "bader_charge_e": -1.35, "mean_born_charge_e": -2.7}, "N": {"coordination": 3.9, "bond_A": 2.124, "bader_charge_e": -1.68, "mean_born_charge_e": -3.21, "shift_against_O_pm_per_MV_per_cm": 0.55, "shift_against_O_pm_per_percent_of_strain": -0.62}}, "mean_stress_in_the_plane_GPa": -9.7, "anions'_mean_polar_shift_A": 0.288, "vacancies'_and_guest_anions'_sites": [{"what": "N", "bonded_sites": ["Zr", "Zr", "Zr", "Zr"], "nearest_vacancy_A": 4.2}, {"what": "N", "bonded_sites": ["Zr", "Zr", "Zr", "Zr"], "nearest_vacancy_A": 2.5}, {"what": "anion vacancy", "bonded_sites": ["Zr", "Zr", "Zr"]}], "effective_polar_frequency_per_cm": 325, "ions'_part_of_the_permittivity_33": {"linear": 21.6, "between fields of ±1 MV/cm": 21.6}, "with_the_ions_clamped": {"e33_C_per_m2": 0.67, "C33_GPa": 443}, "ions'_part_of_e33_C_per_m2": {"linear": -1.28, "between strains of ±0.5%": -1.28}}}, "tetragonal (P4₂/nmc)": {"orientation": "It has its fourfold axis along the film's normal.", "mean_static_permittivity": {"r²SCAN+rVV10": 42.0, "r²SCAN": 46.9, "PBEsol": 44.4, "LDA": 37.0}, "static_permittivity_normal_to_the_film": {"r²SCAN+rVV10": 19.4, "r²SCAN": 19.4, "PBEsol": 20.9, "LDA": 21.4}, "static_permittivity's_principal_values": {"r²SCAN+rVV10": [19.4, 47.2, 59.3], "r²SCAN": [19.4, 52.5, 68.8], "PBEsol": [20.9, 49.9, 62.4], "LDA": [21.4, 40.8, 48.9]}, "mean_optical_permittivity": {"r²SCAN+rVV10": 5.21, "r²SCAN": 5.18, "PBEsol": 5.71, "LDA": 5.72}, "gap_eV": {"r²SCAN+rVV10": 3.89, "r²SCAN": 3.94, "PBEsol": 3.38, "LDA": 3.28, "HSE06": 4.89}, "lattice_constants_A": {"r²SCAN+rVV10": [5.161, 4.963, 5.201], "r²SCAN": [5.176, 4.973, 5.227], "PBEsol": [5.146, 4.953, 5.178], "LDA": [5.104, 4.92, 5.114]}, "share_of_Hf_and_Zr_with_eight_bonds_of_those_that_vacancies_allow": {"r²SCAN+rVV10": 1.0, "r²SCAN": 0.96, "PBEsol": 0.96, "LDA": 1.0}, "what_explains_them_in_r²SCAN+rVV10": {"angles_deg": [90.3, 90.2, 90.0], "volume_per_cation_site_A3": 33.3, "density_g_per_cm3": 6.113, "by_element": {"Zr": {"coordination": 6.7, "bond_A": 2.153, "bader_charge_e": 2.68, "mean_born_charge_e": 5.43, "shift_against_O_pm_per_MV_per_cm": 0.54}, "O": {"coordination": 3.4, "bond_A": 2.152, "bader_charge_e": -1.35, "mean_born_charge_e": -2.74}, "N": {"coordination": 3.8, "bond_A": 2.164, "bader_charge_e": -1.74, "mean_born_charge_e": -3.38, "shift_against_O_pm_per_MV_per_cm": 0.11}}, "mean_stress_in_the_plane_GPa": -2.9, "anions'_mean_tetragonal_shift_along_a_b_c_A": [0.0, 0.0, 0.25], "vacancies'_and_guest_anions'_sites": [{"what": "N", "bonded_sites": ["Zr", "Zr", "Zr", "Zr"], "nearest_vacancy_A": 2.6}, {"what": "anion vacancy", "bonded_sites": ["Zr", "Zr", "Zr", "Zr"]}, {"what": "N", "bonded_sites": ["Zr", "Zr", "Zr", "Zr"], "nearest_vacancy_A": 2.5}], "effective_polar_frequency_per_cm": 230, "ions'_part_of_the_permittivity_33": {"linear": 14.5, "between fields of ±1 MV/cm": 14.5}}}, "monoclinic (P2₁/c)": {"orientation": "It has its long axis (when stress-free) along the film's normal and its twofold axis in the film's plane.", "mean_static_permittivity": {"r²SCAN+rVV10": 18.7, "r²SCAN": 19.1, "PBEsol": 19.6, "LDA": 18.5}, "static_permittivity_normal_to_the_film": {"r²SCAN+rVV10": 16.4, "r²SCAN": 16.7, "PBEsol": 16.9, "LDA": 16.1}, "static_permittivity's_principal_values": {"r²SCAN+rVV10": [16.1, 19.8, 20.3], "r²SCAN": [16.3, 20.3, 20.6], "PBEsol": [16.7, 20.7, 21.3], "LDA": [15.9, 19.5, 20.2]}, "mean_optical_permittivity": {"r²SCAN+rVV10": 4.99, "r²SCAN": 4.96, "PBEsol": 5.43, "LDA": 5.42}, "gap_eV": {"r²SCAN+rVV10": 3.75, "r²SCAN": 3.81, "PBEsol": 3.35, "LDA": 3.31, "HSE06": 4.73}, "lattice_constants_A": {"r²SCAN+rVV10": [5.161, 4.963, 5.384], "r²SCAN": [5.176, 4.973, 5.409], "PBEsol": [5.146, 4.953, 5.383], "LDA": [5.104, 4.92, 5.34]}, "what_explains_them_in_r²SCAN+rVV10": {"angles_deg": [98.0, 89.9, 90.0], "volume_per_cation_site_A3": 34.14, "density_g_per_cm3": 5.963, "by_element": {"Zr": {"coordination": 6.6, "bond_A": 2.122, "bader_charge_e": 2.66, "mean_born_charge_e": 5.28, "shift_against_O_pm_per_MV_per_cm": 0.45}, "N": {"coordination": 3.8, "bond_A": 2.128, "bader_charge_e": -1.71, "mean_born_charge_e": -3.24, "shift_against_O_pm_per_MV_per_cm": 0.08}, "O": {"coordination": 3.4, "bond_A": 2.122, "bader_charge_e": -1.34, "mean_born_charge_e": -2.66}}, "mean_stress_in_the_plane_GPa": -9.8, "vacancies'_and_guest_anions'_sites": [{"what": "N", "bonded_sites": ["Zr", "Zr", "Zr", "Zr"], "nearest_vacancy_A": 3.9}, {"what": "N", "bonded_sites": ["Zr", "Zr", "Zr", "Zr"], "nearest_vacancy_A": 2.5}, {"what": "anion vacancy", "bonded_sites": ["Zr", "Zr", "Zr"]}], "effective_polar_frequency_per_cm": 371, "ions'_part_of_the_permittivity_33": {"linear": 11.6, "between fields of ±1 MV/cm": 11.6}}}}, "changes": {"from": "ZrO2 with N on 3.12% of the anion sites and compensating vacancies on 1.56% of the O sites, as a (001) film at 0% biaxial strain", "the polar phase's static permittivity normal to the film": {"r²SCAN+rVV10": -0.6, "r²SCAN": -0.9, "PBEsol": -0.5, "LDA": 0.0, "methods_agree_on_the_sign": "too close to tell"}, "the polar phase's e33, in C/m²": {"r²SCAN+rVV10": 0.65, "r²SCAN": 0.7, "PBEsol": 0.64, "LDA": 0.58, "methods_agree_on_the_sign": "yes"}, "the polar phase's d33 with its plane clamped, in pm/V": {"r²SCAN+rVV10": 1.8, "r²SCAN": 1.86, "PBEsol": 1.82, "LDA": 1.68, "methods_agree_on_the_sign": "yes"}, "the monoclinic phase's static permittivity normal to the film, with its long axis (when stress-free) along the film's normal and its twofold axis in the film's plane": {"r²SCAN+rVV10": -0.4, "r²SCAN": -0.6, "PBEsol": -0.6, "LDA": -0.4, "methods_agree_on_the_sign": "yes"}}, "r²SCAN+rVV10_structure_of_the_polar_phase": {"cell_A": [[10.322, 0.0, 0.0], [0.0, 9.926, 0.0], [-0.051, 0.009, 10.343]], "fractional_positions": {"Zr": "0.9849 0.9915 0.0007; 0.9748 0.9730 0.4873; 0.0158 0.7578 0.7506; 0.0137 0.7579 0.2496; 0.9822 0.4931 0.0044; 0.9880 0.4829 0.5037; 0.0112 0.2682 0.7641; 0.0166 0.2613 0.2506; 0.7682 0.9911 0.7515; 0.7667 0.9883 0.2507; 0.7338 0.7607 0.0001; 0.7348 0.7592 0.5009; 0.7643 0.4929 0.7494; 0.7675 0.4910 0.2528; 0.7330 0.2593 0.0023; 0.7349 0.2587 0.5025; 0.4837 0.9904 0.0004; 0.4822 0.9894 0.5010; 0.5147 0.7598 0.7513; 0.5160 0.7603 0.2494; 0.4829 0.4922 0.9968; 0.4888 0.4949 0.4982; 0.5163 0.2596 0.7507; 0.5187 0.2599 0.2491; 0.2632 0.9913 0.7519; 0.2650 0.9902 0.2507; 0.2336 0.7595 0.9985; 0.2330 0.7592 0.5000; 0.2606 0.4853 0.7414; 0.2665 0.4951 0.2471; 0.2352 0.2601 0.0005; 0.2493 0.2658 0.4916", "O": "0.8683 0.8543 0.8749; 0.8770 0.8506 0.6279; 0.8816 0.8545 0.1219; 0.9341 0.5882 0.8191; 0.8160 0.5857 0.5663; 0.9391 0.5817 0.3132; 0.8140 0.5897 0.0698; 0.8658 0.3579 0.8799; 0.8784 0.3531 0.6308; 0.8715 0.3509 0.3792; 0.8804 0.3534 0.1272; 0.9352 0.0889 0.8211; 0.8394 0.0991 0.5755; 0.9323 0.0926 0.3209; 0.8165 0.0895 0.0683; 0.6184 0.8984 0.8750; 0.6313 0.9001 0.6246; 0.6143 0.8969 0.3751; 0.6311 0.8964 0.1245; 0.6842 0.6637 0.8173; 0.5622 0.6644 0.5699; 0.6830 0.6599 0.3179; 0.5634 0.6634 0.0645; 0.6172 0.3966 0.8743; 0.6327 0.3963 0.6240; 0.6214 0.3957 0.3753; 0.6315 0.3977 0.1247; 0.6852 0.1625 0.8186; 0.5686 0.1584 0.5702; 0.6833 0.1596 0.3218; 0.5657 0.1609 0.0699; 0.3683 0.8543 0.8752; 0.3784 0.8539 0.6249; 0.3678 0.8547 0.3748; 0.3807 0.8546 0.1249; 0.4332 0.5873 0.8136; 0.3120 0.5837 0.5607; 0.4359 0.5907 0.3162; 0.3145 0.5888 0.0658; 0.3654 0.3530 0.8702; 0.3898 0.3567 0.6205; 0.3738 0.3593 0.3690; 0.3825 0.3543 0.1218; 0.4325 0.0897 0.8195; 0.3058 0.0905 0.5724; 0.4290 0.0947 0.3247; 0.3164 0.0904 0.0721; 0.1177 0.8940 0.8741; 0.1257 0.9018 0.6225; 0.1215 0.8943 0.3720; 0.1318 0.8968 0.1238; 0.1862 0.6603 0.8135; 0.0669 0.6581 0.5705; 0.1861 0.6634 0.3169; 0.0649 0.6636 0.0644; 0.1174 0.4000 0.8783; 0.1234 0.3982 0.3702; 0.1319 0.3966 0.1241; 0.1786 0.1579 0.8234; 0.1764 0.1550 0.3319; 0.0670 0.1620 0.0723", "N": "0.8686 0.8502 0.3749; 0.1272 0.3611 0.6202"}}, "notes_on_the_results": {"doubts": ["The methods disagree widely on the polar phase's e33, in C/m²: from -0.81 to -0.4."]}, "run_times": ["one phase's search with PET-MAD, and its r²SCAN+rVV10 relaxations in our DFT code, 2 runs (95 atoms): 1,116 to 1,237 s each on 4 vCPUs (AMD EPYC).", "one phase's search with PET-MAD, and its r²SCAN+rVV10 relaxations in our DFT code, 4 runs (95 atoms): 667 to 2,315 s each on 8 vCPUs (AMD EPYC).", "one phase's r²SCAN+rVV10 relaxations in our DFT code as a clamped film, with starts and steps from PET-MAD, 3 runs (95 atoms): 272 to 457 s each on 8 vCPUs (AMD EPYC, Intel Xeon).", "r²SCAN+rVV10 relaxations and responses to fields and strains, for 3 phases, in our DFT code (95 atoms): 3,621 s on 16 vCPUs (Intel Xeon).", "the phases relaxed again in r²SCAN, in our DFT code, with steps from PET-MAD (95 atoms): 248 s on 8 vCPUs (AMD EPYC).", "r²SCAN relaxations and responses to fields and strains, for 3 phases, in our DFT code (95 atoms): 2,185 s on 16 vCPUs (Intel Xeon).", "the phases relaxed again in PBEsol, in our DFT code, with steps from PET-MAD (95 atoms): 166 s on 8 vCPUs (Intel Xeon).", "PBEsol relaxations and responses to fields and strains, for 3 phases, in our DFT code (95 atoms): 1,141 s on 16 vCPUs (Intel Xeon).", "the phases relaxed again in LDA, in our DFT code, with steps from PET-MAD (95 atoms): 461 s on 8 vCPUs (Intel Xeon).", "LDA relaxations and responses to fields and strains, for 3 phases, in our DFT code (95 atoms): 715 s on 16 vCPUs (AMD EPYC).", "HSE06 single points in our DFT code, with a search for lower electronic states (95 atoms): 24 s on one H100."]}